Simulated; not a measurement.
{"material": "amorphous SiO₂/largely crystalline HfO₂ with an oxide layer of 75% Dy and 25% Ce", "family": "dipole layers between amorphous silica and largely crystalline hafnia", "design": {"dopant": "Ce", "codopant": "Dy", "share": 75}, "added_cations_1e14_per_cm2": {"Ce": 1.81, "Dy": 5.44}, "method": "Learned potentials made this structure. NEP89 quenched the two films, and PET-MAD relaxed them, and then, with every mass set to 25 u, melted the middle of the stack at 5000 K, held it at 3200 K for 4.5 ps, cooled it to 1400 K in 9 ps and then to 100 K, and relaxed it. r²SCAN in our DFT code at 500 eV (PAW, Γ point, dipole correction) then relaxed it for up to 12 steps, towards 0.12 eV/Å. Atoms tagged 0 stayed where the potentials put them, and those tagged 2 moved as one body. The undoped stacks' and crystalline oxides' values were calculated beforehand in our DFT code, with the same PAW files. A threshold shift is the vacuum step of a blank, which is the same stack with a layer of HfO₂, less this stack's. The learned potential is poor for open 4f shells, so it melted Y in place of Dy, and only the DFT relaxation tells the two apart. There Dy is trivalent, with its 4f electrons held in the core, so their levels are left out of the gap.", "check_against_measurements": "This method missed its check: for six elements, differences between mean shifts were 0.32 V off, where 0.25 was allowed and predicting no change gives 0.44. That supports a large change's direction, and not its size. The other quantities are unchecked. No measured shift was compared for Ce. Measured with Dy alone, in other stacks: about −0.25 V from a 1 nm cap, of which an unknown share reached the interface (Van Elshocht et al., Journal of Vacuum Science and Technology B 27, 209, 2009).", "limits": "There is no silicon channel, gate metal or fixed charge, and the layer was put at the interface by hand. The potentials have no explicit long-range electrostatics. PET-MAD's energies favour large dipoles more than r²SCAN's do, so it probably exaggerates differences between layers. The slab's free faces can set its gap. The melt's height is fixed by an assumed volume for each oxide, which the added thickness mostly repeats.", "note": "This is one small glass. Its step scatters from glass to glass by 0.6 to 1.2 V, depending on the layer, so only the mean of many is a prediction. A state's shares are as our DFT code divides it among the atoms, and another division would give other shares.", "caution": "Some of these results are doubtful; see the notes after them.", "zero_of_the_shifts": "The blank only adds HfO₂ to HfO₂, which should shift nothing, yet its vacuum step lies 0.26 ± 0.05 V from that of the stack with no layer, for an unknown cause. So the zero of these shifts is unsure by about that much, and those from the blank were mostly more negative than the measured ones.", "threshold_shift_of_all_cells_V": {"mean": -0.515, "standard_error": 0.065, "cells": 123, "mean_from_the_stack_with_no_layer": -0.246}, "r2SCAN": {"vacuum_step_hafnia_less_silica_eV": -1.774, "slab_gap_eV": 1.722, "highest_filled_state_shares": {"O": 0.93, "Si": 0.03, "Hf": 0.0, "Dy": 0.0, "Ce": 0.03}, "lowest_empty_state_shares": {"O": 0.05, "Si": 0.0, "Hf": 0.0, "Dy": 0.0, "Ce": 0.95}, "threshold_shift_V": 0.166, "largest_force_left_eV_per_angstrom": 0.063, "dopants": {"Ce": {"effective_coordination_number": 5.4, "oxygen_bond_angstrom": 2.255, "share_of_its_oxygens_on_Si": 0.42, "share_of_its_oxygens_on_Hf": 0.5}, "Dy": {"effective_coordination_number": 5.08, "oxygen_bond_angstrom": 2.257, "share_of_its_oxygens_on_Si": 0.68, "share_of_its_oxygens_on_Hf": 0.44}}, "Si_O_Si_bridges": 37, "oxygens_on_one_Si": 22, "O_O_bonds": 0}, "structure_from_the_learned_potentials": {"cell_angstrom": [10.5, 10.5, 29.0], "elements": "O O O Si O Si O Si O O O Si Si O Si O Si O O Si O O O Si Si O O O Si Si O Si O Si O Si O Si O Si O O Si O Si O O O O Si O O O O O O O O O O Si O Si O Si O O O O O Si O Hf Hf O Hf O O O O O O Hf O Hf Hf O Hf O Hf O O O O O Hf Hf Hf O O Hf O Hf O O O O Hf Hf O O O Hf O O O Hf O O Hf O O O Hf O O O O O O Hf O Hf O O O Hf O O Hf O O Hf O O O O Dy O O Ce Dy Dy O O Ce O Dy O O O O O Dy Dy", "tags": "111010011010001111101001000000111001010101100100101101010011110010001110222112122122121111221112111212121121212122121122212221212111212212121221111111111111111111111", "positions_angstrom": [[2.576, 5.969, 9.891], [2.924, 8.823, 15.74], [4.422, 0.84, 9.765], [3.048, 6.274, 8.396], [5.69, 5.668, 9.646], [3.704, 4.766, 5.931], [3.866, 1.414, 7.442], [1.569, 9.32, 16.433], [1.294, 9.818, 12.718], [5.513, 8.206, 5.317], [4.778, 8.476, 12.468], [8.765, 9.824, 6.249], [5.03, 0.634, 8.258], [2.208, 0.648, 5.493], [1.879, 0.798, 12.982], [0.604, 7.988, 16.352], [5.642, 7.096, 8.96], [9.455, 8.708, 12.64], [8.493, 1.662, 9.806], [8.962, 6.721, 6.44], [4.099, 5.495, 12.198], [8.94, 5.704, 7.72], [10.147, 10.12, 5.405], [4.15, 5.086, 13.746], [7.987, 1.631, 8.236], [7.657, 6.452, 5.47], [0.04, 3.918, 8.877], [5.44, 9.821, 7.367], [5.764, 9.775, 5.76], [8.961, 4.293, 8.517], [8.588, 0.363, 13.884], [8.169, 9.413, 13.313], [0.984, 1.269, 9.079], [3.611, 1.467, 5.841], [2.461, 5.691, 5.328], [6.224, 8.211, 11.682], [8.666, 0.412, 7.439], [8.928, 2.855, 10.824], [1.766, 6.825, 7.575], [1.144, 10.128, 9.149], [6.324, 6.992, 7.514], [8.297, 4.22, 10.033], [3.669, 1.981, 10.7], [6.371, 1.542, 8.309], [6.106, 6.777, 5.908], [10.475, 9.66, 10.274], [8.414, 3.063, 7.587], [5.112, 5.533, 5.505], [2.586, 1.182, 11.607], [1.471, 6.856, 5.966], [6.017, 8.278, 10.035], [2.412, 9.346, 9.802], [4.819, 0.511, 5.165], [3.436, 3.681, 14.261], [8.879, 8.308, 6.845], [4.81, 2.622, 11.691], [3.632, 4.993, 7.552], [3.628, 3.132, 5.519], [3.054, 0.935, 14.126], [0.04, 2.786, 11.041], [0.269, 8.958, 11.741], [7.075, 9.546, 12.111], [1.202, 9.896, 5.911], [1.726, 8.403, 5.432], [6.696, 4.202, 15.235], [1.096, 9.805, 7.516], [4.09, 7.516, 8.595], [7.354, 10.024, 5.432], [8.268, 2.98, 12.282], [2.605, 3.039, 9.944], [0.992, 2.78, 9.685], [10.402, 6.494, 5.699], [4.004, 9.444, 23.401], [9.261, 9.439, 23.413], [5.151, 0.691, 23.835], [0.325, 0.722, 18.44], [1.614, 4.196, 20.175], [0.224, 2.439, 22.017], [1.305, 6.041, 18.267], [5.476, 5.943, 22.016], [5.147, 4.194, 23.83], [3.91, 6.384, 14.656], [4.0, 5.94, 23.401], [8.007, 2.439, 21.83], [2.953, 9.286, 19.779], [1.342, 0.691, 22.299], [5.579, 4.032, 16.393], [2.81, 5.959, 19.666], [1.626, 2.415, 17.96], [0.139, 7.724, 18.52], [0.227, 9.441, 22.018], [8.002, 5.943, 21.83], [1.853, 0.697, 20.022], [6.575, 5.902, 18.324], [6.899, 0.67, 20.136], [1.337, 7.69, 22.295], [5.769, 0.599, 17.751], [2.792, 2.626, 19.61], [1.741, 9.292, 18.128], [2.711, 0.696, 23.774], [5.457, 7.736, 18.508], [10.404, 7.685, 23.828], [5.664, 3.922, 18.411], [5.146, 7.691, 23.832], [1.043, 7.547, 11.623], [7.843, 5.271, 15.472], [7.965, 0.691, 23.792], [8.106, 5.968, 19.678], [4.001, 2.44, 23.403], [6.824, 4.075, 20.155], [2.75, 5.937, 21.812], [1.526, 7.757, 20.157], [1.338, 4.189, 22.296], [2.756, 9.452, 21.814], [4.43, 2.044, 18.5], [5.482, 9.444, 22.022], [8.25, 2.356, 19.69], [5.369, 0.44, 15.808], [2.707, 4.192, 23.77], [9.259, 2.437, 23.413], [0.222, 5.938, 22.013], [9.497, 0.69, 20.056], [7.961, 7.692, 23.787], [6.592, 4.192, 22.312], [10.404, 4.188, 23.831], [9.661, 9.513, 18.189], [2.754, 2.439, 21.812], [4.465, 9.696, 18.546], [2.708, 7.693, 23.764], [9.545, 2.179, 18.063], [8.203, 9.514, 19.728], [6.939, 2.328, 18.098], [9.256, 5.937, 23.412], [6.793, 7.759, 20.146], [7.961, 4.19, 23.786], [8.011, 9.449, 21.831], [9.102, 2.206, 14.03], [10.408, 0.688, 23.834], [3.861, 6.465, 17.944], [6.596, 0.692, 22.316], [10.041, 2.953, 15.586], [5.481, 2.441, 22.023], [6.591, 7.692, 22.313], [4.047, 4.314, 19.558], [9.296, 7.674, 20.02], [0.994, 0.322, 16.306], [9.237, 4.274, 19.485], [4.933, 8.801, 14.814], [0.688, 1.766, 13.556], [7.447, 8.587, 14.506], [10.393, 4.22, 17.532], [2.489, 6.48, 16.274], [6.174, 4.839, 11.489], [7.213, 2.715, 14.779], [1.479, 4.569, 16.12], [3.049, 7.642, 11.064], [5.767, 4.512, 13.855], [4.968, 2.089, 13.949], [4.072, 7.637, 20.093], [5.744, 7.747, 16.468], [6.983, 9.397, 18.073], [9.187, 6.41, 17.823], [6.845, 6.79, 12.067], [1.739, 2.454, 15.46], [7.82, 7.278, 16.202]]}, "structure_after_r2SCAN": {"cell_angstrom": [10.5, 10.5, 29.0], "elements": "O O O Si O Si O Si O O O Si Si O Si O Si O O Si O O O Si Si O O O Si Si O Si O Si O Si O Si O Si O O Si O Si O O O O Si O O O O O O O O O O Si O Si O Si O O O O O Si O Hf Hf O Hf O O O O O O Hf O Hf Hf O Hf O Hf O O O O O Hf Hf Hf O O Hf O Hf O O O O Hf Hf O O O Hf O O O Hf O O Hf O O O Hf O O O O O O Hf O Hf O O O Hf O O Hf O O Hf O O O O Dy O O Ce Dy Dy O O Ce O Dy O O O O O Dy Dy", "tags": "111010011010001111101001000000111001010101100100101101010011110010001110222112122122121111221112111212121121212122121122212221212111212212121221111111111111111111111", "positions_angstrom": [[2.53, 5.945, 9.864], [2.67, 8.944, 15.562], [4.396, 0.816, 9.76], [3.048, 6.274, 8.396], [5.674, 5.673, 9.626], [3.704, 4.766, 5.931], [3.866, 1.414, 7.442], [1.305, 9.435, 16.244], [1.132, 9.876, 12.692], [5.513, 8.206, 5.317], [4.698, 8.537, 12.402], [8.765, 9.824, 6.249], [5.03, 0.634, 8.258], [2.208, 0.648, 5.493], [1.731, 0.849, 12.928], [0.341, 8.105, 16.17], [5.639, 7.106, 8.953], [9.338, 8.694, 12.595], [8.478, 1.665, 9.807], [8.962, 6.721, 6.44], [4.04, 5.532, 12.058], [8.94, 5.704, 7.72], [10.147, 10.12, 5.405], [3.979, 5.138, 13.609], [7.987, 1.631, 8.236], [7.657, 6.452, 5.47], [0.04, 3.918, 8.877], [5.44, 9.821, 7.367], [5.764, 9.775, 5.76], [8.961, 4.293, 8.517], [8.526, 0.346, 13.891], [8.07, 9.426, 13.277], [0.921, 1.254, 9.086], [3.611, 1.467, 5.841], [2.461, 5.691, 5.328], [6.156, 8.257, 11.651], [8.666, 0.412, 7.439], [8.909, 2.871, 10.806], [1.766, 6.825, 7.575], [1.091, 10.113, 9.144], [6.324, 6.992, 7.514], [8.286, 4.233, 10.022], [3.616, 1.962, 10.665], [6.371, 1.542, 8.309], [6.106, 6.777, 5.908], [10.399, 9.622, 10.23], [8.414, 3.063, 7.587], [5.112, 5.533, 5.505], [2.515, 1.189, 11.573], [1.471, 6.856, 5.966], [6.015, 8.298, 10.004], [2.35, 9.344, 9.819], [4.819, 0.511, 5.165], [3.23, 3.75, 14.098], [8.879, 8.308, 6.845], [4.736, 2.627, 11.662], [3.632, 4.993, 7.552], [3.628, 3.132, 5.519], [2.887, 0.987, 14.088], [0.015, 2.799, 11.031], [0.169, 8.954, 11.716], [6.998, 9.603, 12.061], [1.202, 9.896, 5.911], [1.726, 8.403, 5.432], [6.506, 4.204, 15.134], [1.096, 9.805, 7.516], [4.09, 7.516, 8.595], [7.354, 10.024, 5.432], [8.202, 2.999, 12.242], [2.575, 3.019, 9.896], [0.962, 2.769, 9.672], [10.402, 6.494, 5.699], [3.701, 9.575, 23.21], [8.958, 9.57, 23.222], [4.848, 0.822, 23.644], [0.053, 0.852, 18.25], [1.309, 4.317, 19.964], [-0.079, 2.57, 21.826], [1.046, 6.191, 18.073], [5.173, 6.074, 21.825], [4.844, 4.325, 23.64], [3.666, 6.448, 14.471], [3.697, 6.072, 23.21], [7.704, 2.57, 21.639], [2.662, 9.415, 19.598], [1.039, 0.822, 22.108], [5.328, 4.06, 16.235], [2.522, 6.084, 19.474], [1.38, 2.531, 17.772], [-0.135, 7.855, 18.33], [-0.076, 9.572, 21.827], [7.699, 6.074, 21.639], [1.555, 0.822, 19.838], [6.327, 6.038, 18.108], [6.588, 0.789, 19.922], [1.033, 7.821, 22.104], [5.539, 0.721, 17.662], [2.514, 2.753, 19.435], [1.491, 9.394, 17.934], [2.407, 0.827, 23.583], [5.16, 7.864, 18.344], [10.101, 7.816, 23.638], [5.377, 4.047, 18.255], [4.843, 7.822, 23.641], [0.977, 7.561, 11.652], [7.639, 5.275, 15.397], [7.662, 0.822, 23.601], [7.83, 6.098, 19.496], [3.698, 2.572, 23.212], [6.528, 4.222, 19.974], [2.446, 6.069, 21.621], [1.23, 7.895, 19.973], [1.035, 4.32, 22.105], [2.452, 9.583, 21.622], [4.178, 2.177, 18.374], [5.179, 9.575, 21.831], [7.988, 2.498, 19.512], [5.175, 0.551, 15.71], [2.404, 4.323, 23.578], [8.955, 2.568, 23.222], [-0.082, 6.069, 21.822], [9.203, 0.817, 19.875], [7.658, 7.823, 23.596], [6.289, 4.323, 22.121], [10.1, 4.319, 23.64], [9.398, 9.645, 18.025], [2.451, 2.57, 21.622], [4.204, 9.828, 18.41], [2.404, 7.824, 23.573], [9.298, 2.322, 17.912], [7.934, 9.631, 19.545], [6.686, 2.475, 17.936], [8.953, 6.068, 23.221], [6.499, 7.87, 19.969], [7.657, 4.321, 23.595], [7.707, 9.58, 21.64], [8.952, 2.213, 13.982], [10.105, 0.819, 23.642], [3.6, 6.555, 17.764], [6.293, 0.823, 22.125], [9.874, 3.071, 15.476], [5.178, 2.572, 21.832], [6.288, 7.823, 22.122], [3.753, 4.442, 19.39], [9.013, 7.802, 19.839], [0.721, 0.437, 16.149], [8.949, 4.4, 19.332], [4.706, 8.998, 14.698], [0.532, 1.83, 13.465], [7.271, 8.625, 14.432], [10.18, 4.36, 17.388], [2.24, 6.617, 16.075], [6.155, 4.854, 11.459], [7.03, 2.724, 14.68], [1.299, 4.672, 16.002], [2.982, 7.605, 11.056], [5.588, 4.544, 13.767], [4.772, 2.167, 13.876], [3.769, 7.757, 19.907], [5.433, 7.862, 16.307], [6.72, 9.488, 17.903], [8.942, 6.506, 17.667], [6.745, 6.828, 12.063], [1.557, 2.58, 15.342], [7.498, 7.284, 16.099]]}, "notes_on_the_results": {"known_limit": "Where our DFT code holds a lanthanide's 4f shell in the core, it uses pslibrary's PAW files with an added f projector. That projector was set by agreement with VASP, so a repeat in VASP isn't wholly independent. "}, "run_times": ["melt and quench of 2 cells with the learned potential PET-MAD, 64 runs (165 atoms): 2,135 to 6,013 s each on 4 vCPUs (AMD EPYC, Intel Xeon).", "r²SCAN relaxation in our DFT code, 128 runs (165 atoms): 300 to 4,334 s each on 16 vCPUs (AMD EPYC, Intel Xeon).", "HSE06 single point in our DFT code, 4 runs (165 atoms): 596 to 1,143 s each on 16 vCPUs (AMD EPYC, Intel Xeon)."]}